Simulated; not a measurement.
{"formula": "Sr4PS2Cl", "space_group": "I4/mmm", "property": "band gap", "method": {"name": "HSE06, without phonons or spin–orbit coupling, but for the values that name the coupling", "program": "dft", "known_error": "In our tests on 150 semiconductors to which it gave 1 to 4 eV, HSE06 missed the measured gap by 0.3 eV on average, and was up to about 1 eV too narrow in ionic ones."}, "notes": ["Coordinates of k are in the reciprocal axes of the conventional cell."], "structure": {"cell": {"a": 6.051, "c": 12.24}, "sites": [["Sr", "4c", 0, 0.5, 0], ["Sr", "4e", 0, 0, 0.2386], ["P", "2a", 0, 0, 0], ["S", "4d", 0, 0.5, 0.25], ["Cl", "2b", 0, 0, 0.5]], "relaxed_in": "r²SCAN+rVV10", "starting_structure": "a calculated one from the Alexandria database"}, "values": {"band_gap_eV": 1.95, "gap_type": "indirect", "valence_top_at": "zone-boundary point k = (0, 0, 1)", "conduction_bottom_at": "Γ", "least_direct_gap_eV": 1.98, "least_direct_gap_at": "zone-boundary point k = (0, 0, 1)", "band_gap_with_spin_orbit_eV": 1.95}, "ground_state": {"method": "r²SCAN+rVV10", "program": "dft", "energy_above_hull_meV_per_atom": 9, "band_gap_eV": 1.47, "magnetic_order": "none"}, "notes_on_the_results": {"notes": ["Spin–orbit coupling doesn't change the gap in r²SCAN on this structure, and so is taken not to change HSE06's."]}, "run_times": {"this_property": ["HSE06 single point with band energies (8 atoms, 75 k-points, bands at 3 k-points): 11 s on 16 vCPUs (Intel Xeon).", "r²SCAN single point, 2 runs (8 atoms): 6 s (75 k-points) and 9 s (200 k-points) on 4 vCPUs (Intel Xeon).", "r²SCAN single point with band energies, 2 runs (8 atoms, 75 k-points): 9 s (bands at 19 k-points) and 17 s (bands at 49 k-points) on 4 vCPUs (Intel Xeon).", "r²SCAN+SOC single point with band energies (8 atoms, 75 k-points, with a search for the band edges over many further k-points): 8 s on 16 vCPUs (Intel Xeon).", "Together these used 7.8 vCPU-minutes.", "Of these, the runs added for a study of the band edges with spin–orbit coupling (methods run: r²SCAN, r²SCAN+SOC) used 4.9 vCPU-minutes.", "A calculation may also rest on runs that weren't added for it."]}}